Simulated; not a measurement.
{"formula": "Cu2MnBr4", "space_group": "I-42m", "property": "effective masses", "method": {"name": "r²SCAN+U+rVV10 without spin–orbit coupling or phonons, as the bare bands' conductivity masses, averaged over each edge's carriers at 300 K", "program": "The DFT code and BoltzTraP2 26.3.1", "known_error": "We have no test on magnets, whose masses depend strongly on the functional and the U."}, "notes": ["A carrier's mass is the harmonic mean over directions.", "The distance to the next band is the least at one k-point, among the states within 0.1 eV of the edge.", "A density-of-states mass is that of one band with both spins which would hold as many carriers.", "Spin–orbit coupling splits a degenerate valence top, and can make the holes' density-of-states mass lighter.", "The moments are held in their order, which a real crystal may have lost at 300 K. Another order, even of nearly the same energy, can halve or double a heavy mass.", "These masses can depend strongly on the U, and with the same U two codes differed by a quarter in one of our tests. Real carriers in such a crystal may hop as small polarons, which are left out.", "The remaining notes are on the crystal's structure and ground state.", "r²SCAN binds monovalent Cu in halides too weakly against divalent Cu and the metal, by 0.3 to 0.5 eV for each Cu atom in our tests against measurement. So it makes the real CuCl, CuBr and CuI unstable, and halides with less Cu too stable.", "In our tests on five chlorides and bromides, the gap in r²SCAN with a U was up to 1.5 eV too narrow.", "r²SCAN+U+rVV10 can choose the wrong magnetic order, or give one to a crystal that really has none."], "caution": "Some of these results are doubtful; see the notes after them.", "structure": {"cell": {"a": 5.631, "c": 11.144}, "sites": [["Cu", "4d", 0, 0.5, 0.25], ["Mn", "2a", 0, 0, 0], ["Br", "8i", 0.2352, 0.2352, 0.3757]], "relaxed_in": "r²SCAN+U+rVV10 (U = 1.7 eV on Mn)", "starting_structure": "a calculated one, made by putting other elements into a structure from the Materials Project or the Crystallography Open Database and relaxing it with the learned potential PET-OMat"}, "values": {"electron_mass_mₑ": 0.27, "electron_masses_by_direction_mₑ": {"in the ab plane": 0.27, "along c": 0.28}, "electron_density_of_states_mass_mₑ": 0.16, "effective_density_of_conduction_states_at_300_K_per_cm3": 1.7e+18, "conduction_bottom_at": "Γ", "distance_to_the_next_conduction_band_of_its_spin_eV": 2.03, "distance_to_the_conduction_bottom_of_the_other_spin_eV": 0.32, "hole_mass_mₑ": 1.9, "hole_masses_by_direction_mₑ": {"in the ab plane": 1.7, "along c": 2.8}, "hole_density_of_states_mass_mₑ": 2.1, "effective_density_of_valence_states_at_300_K_per_cm3": 7.8e+19, "valence_top_at": "Γ", "distance_to_the_next_valence_band_of_its_spin_eV": 0.0, "distance_to_the_valence_top_of_the_other_spin_eV": 0.16}, "ground_state": {"method": "r²SCAN+U+rVV10", "program": "dft", "energy_above_hull_meV_per_atom": 64, "magnetic_order": "ferromagnetic", "kind_of_order_is_decided_in_this_method": false}, "notes_on_the_results": {"notes": ["Two bands of one spin meet at the valence top, to within 5 meV.", "The gap of these bands, 1.59 eV, is well under HSE06's, 2.88, but HSE06 can overstate the gaps of such compounds, so either may be the nearer.", "The remaining notes are on the crystal's structure and ground state.", "The magnetic order is undecided, since the lowest states are too close to rank with confidence.", "The gap depends on the order: in r²SCAN+U+rVV10 and on the same k-points, another state, with opposed spins and no net moment, has a gap that is 0.24 eV wider."]}, "run_times": {"this_property": ["r²SCAN+U+rVV10 single point with band energies, 6 runs (7 atoms, 256 k-points, spin-polarised): from 14 s (bands at 38 k-points) to 34 s (bands at 320 k-points) on 16 vCPUs, summing to 2.1 min.", "BoltzTraP2, band interpolation and Boltzmann transport (7 atoms, 8 bands, 486 irreducible k-points): 17 s on 4 vCPUs (AMD EPYC).", "Together these used 35 vCPU-minutes."]}}